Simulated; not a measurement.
{"formula": "MgNiPuO6", "space_group": "C2/c", "property": "magnetic ground state among collinear orders", "method": {"name": "r²SCAN+U (U = 2.4 eV on Ni and 1 eV on Pu)", "program": "dft", "known_error": "On oxides and halides with a U in our tests, it told rightly whether a magnet has a net moment or is an antiferromagnet in 158 of 184, missed measured ordered moments by 0.3 μB on average, and gave an order to 10 of 11 that really have none."}, "notes": ["The moments are spins alone, and a site's is that within a sphere whose radius is about 0.4 of its atom's shortest bond.", "A label such as O3 counts that element's sites, in the structure's order.", "The values with spin–orbit coupling rest on a further run, with no atom moved and the spins started along c. All the others leave it out. A small change in an actinide's spin doesn't show that the coupling matters little.", "The moments on plutonium are the spins alone, without the orbital moment, which opposes the spin and is usually as large or larger. The real moments on plutonium, and their order, may be quite different, or they may vanish.", "In our tests on oxides, the gap in r²SCAN with a U missed measured ones by 0.5 eV on average, and was about as often too wide as too narrow."], "caution": "Some of these results are doubtful; see the notes after them.", "values": {"magnetic_order": "antiferromagnetic", "kind_of_order_is_decided_in_this_method": true, "net_moment_μB_per_formula_unit": 0.0, "site_moments_μB": {"Ni": [0.96, -0.96], "Pu": [1.25, -1.25], "O3": [0.16, -0.16], "O2": [0.06, -0.06], "O1": [0.12, -0.12]}, "with_spin_orbit": {"sizes_of_spin_moments_μB": {"Ni": 0.97, "Pu": 1.12, "O": {"from": 0.04, "to": 0.14}}}, "without_it_on_the_same_k_points": {"sizes_of_spin_moments_μB": {"Ni": 0.96, "Pu": 1.25, "O": {"from": 0.06, "to": 0.16}}}, "list_of_orders": [{"order": "parallel spins (1.2 μB on Ni)", "energy_meV_per_magnetic_atom": 0}, {"order": "spins opposed in half of the Ni–Pu pairs at 2.92 Å and half at 4.57 Å (1.2 μB on Ni)", "energy_meV_per_magnetic_atom": 1.5}, {"order": "spins opposed in none of the Ni–Pu pairs at 2.92 Å and half at 4.57 Å (1.2 μB on Ni)", "energy_meV_per_magnetic_atom": 1.5}, {"order": "Ni opposed to Pu (spins opposed in all of the Ni–Pu pairs at 2.92 Å and all at 4.57 Å) (1.2 μB on Ni)", "energy_meV_per_magnetic_atom": 2.2}, {"order": "the ground state's order (spins opposed in 2/3 of the Ni–Pu pairs at 2.92 Å and half at 4.57 Å)", "energy_meV_per_magnetic_atom": 5.9}]}, "structure": {"cell": {"a": 5.201, "b": 8.554, "c": 9.146, "beta": 91.81}, "sites": [["Mg", "4a", 0, 0, 0], ["Ni", "4e", 0, 0.3259, 0.25], ["Pu", "4e", 0, 0.6653, 0.25], ["O", "8f", 0.1476, 0.4898, 0.3682], ["O", "8f", 0.1619, 0.1711, 0.3639], ["O", "8f", 0.1622, 0.1739, 0.8711]], "relaxed_in": "r²SCAN+U (U = 2.4 eV on Ni and 1 eV on Pu)", "starting_structure": "a calculated one from the Alexandria database"}, "ground_state": {"method": "r²SCAN+U", "program": "dft", "energy_above_hull_meV_per_atom": 181}, "notes_on_the_results": {"notes": ["By their coarse meshes of k-points, the list's energies can be several meV off.", "The crystal's relaxation began in space group P-31c with 18 atoms in the primitive cell, and didn't keep that symmetry.", "Spins are parallel out to 2.90 Å, and opposed in all of the Ni–Pu pairs at 2.94 Å.", "This is the lowest state found from 19 collinear starts. The list's distances and energies, per Ni or Pu atom, are from rougher runs with fewer k-points, on the structure to which parallel spins first relaxed. With the two compared states relaxed and with the full k-points, this state lies 5.9 meV per Ni or Pu atom below parallel spins. The list leaves out further states, from +2.6 up. In the list, the states at 0, +1.5 and +2.2 are metals.", "This order ends lower than in the list, after a relaxation that strains the crystal by up to 3.4% and shifts atoms by up to 0.08 Å.", "The starting structure's symmetry leaves electrons in a partly filled degenerate level, which this order's lower symmetry splits. Parallel spins weren't found with the same distortion, so the small difference between the two may hold more than a coupling of the spins.", "The electrons with a U may settle in several states, and this is the lowest that a search found in this cell."]}}